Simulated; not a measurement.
{"formula": "Zr6Sn2O", "space_group": "P4/mnc", "property": "relaxed structure and formation energy", "method": {"name": "r²SCAN", "program": "dft", "known_error": "On alloys and other crystals with few anions or none in our tests, it missed measured formation enthalpies by 0.05 eV per atom and volumes by 1.5% on average. Its competing phases and elements may have used any of our builds. Put on one zero, their energies agreed within 0.13 meV per atom in nine of ten, but about one magnetic run in fifty ended in another state."}, "notes": ["The values with spin–orbit coupling rest on a further run, with no atom moved. All the others leave it out.", "The hull is built from a list of measured and predicted phases of these elements, in the same method. Most of those were relaxed by a learned potential and then loosely by DFT, which in a few left the potential's cell as it was.", "In our tests the cohesive energies of 22 transition metals missed by 0.4 eV per atom on average, and a compound carries its elements' errors in proportion.", "The states at the Fermi level are averaged over about 0.1 eV.", "A label such as Zr1 counts that element's sites, in the structure's order.", "The formation energy is relative to ω-Zr (lower in r²SCAN than its usual form), grey Sn and O₂ molecules.", "Our list of phases has no other structure of this formula, so none was compared."], "structure": {"cell": {"a": 6.134, "c": 9.603}, "sites": [["Zr", "4e", 0, 0, 0.249], ["Zr", "8h", 0.2241, 0.2894, 0], ["Sn", "4d", 0, 0.5, 0.25], ["O", "2a", 0, 0, 0]], "relaxed_in": "r²SCAN", "before_relaxation": {"source": "a calculated one from the Alexandria database", "space_group": "P4/mnc", "cell": {"a": 6.183, "c": 9.584}, "sites": [["Zr", "4e", 0, 0, 0.25], ["Zr", "8h", 0.2271, 0.2866, 0], ["Sn", "4d", 0, 0.5, 0.25], ["O", "2a", 0, 0, 0]]}}, "values": {"formation_energy_eV_per_atom": -0.927, "energy_above_hull_meV_per_atom": 120, "cohesive_energy_eV_per_atom": 5.76, "band_gap_eV": 0.0, "states_at_fermi_level_per_eV_per_atom": 0.54, "unenhanced_sommerfeld_coefficient_mJ_per_K2_per_mol_of_atoms": 1.28, "density_g_per_cm3": 7.36, "volume_Å3_per_atom": 20.07, "magnetic_order": "none", "formation_energy_with_spin_orbit_eV_per_atom": -0.927, "band_gap_with_spin_orbit_eV": 0.0, "states_at_fermi_level_with_spin_orbit_per_eV_per_atom": 0.54, "dimensions_of_bonding": 3, "is_polar": false, "nearest_neighbours_Å": {"Zr–O": 2.25, "Zr–Sn": 3.05}, "neighbours": {"Zr1": "1 O at 2.39 Å, 4 Sn at 3.07 Å and 8 Zr (4 at 3.22 and 4 at 3.28 Å)", "Zr2": "1 O at 2.25 Å, 9 Zr (8 at 3.01 to 3.28 and 1 at 3.77 Å) and 4 Sn (2 at 3.05 and 2 at 3.43 Å)", "Sn": "12 Zr (4 at 3.05, 4 at 3.07 and 4 at 3.43 Å)", "O": "6 Zr (4 at 2.25 and 2 at 2.39 Å) [OZr₆ octahedron]"}, "lowest_mixture_of_other_formulas": [{"formula": "Zr5Sn3", "space_group": "P6_3/mcm", "share_of_atoms": 0.593, "formation_energy_eV_per_atom": -0.633, "structure_is_from": "the Materials Project"}, {"formula": "Zr3O", "space_group": "R-3c", "share_of_atoms": 0.296, "formation_energy_eV_per_atom": -1.52, "structure_is_from": "the Materials Project"}, {"formula": "Zr2O", "space_group": "P-31m", "share_of_atoms": 0.111, "formation_energy_eV_per_atom": -1.985, "structure_is_from": "OQMD"}], "energy_above_that_mixture_meV_per_atom": 120}, "notes_on_the_results": {"notes": ["DFT reaches this structure both by itself and after a learned potential has taken the relaxation's first steps. No distortion of lower symmetry was looked for, except any that an order of spins or orbitals brings, so the crystal may be unstable against one.", "No lower state came from starting with parallel spins."]}, "run_times": {"relaxation_and_ground_state": ["The learned potential PET-MAD, first guess at the structure, which DFT may not use (18 atoms): 12 s on 4 vCPUs (Intel Xeon).", "r²SCAN single point, 6 runs (18 atoms): from 7 s (96 k-points, light settings) to 41 s (96 k-points, spin-polarised, light settings) on 4 vCPUs, summing to 2.3 min.", "r²SCAN relaxation, 3 runs (18 atoms): from 24 s (100 k-points, 5 steps) to 53 s (96 k-points, 10 steps) on 4 vCPUs, summing to 1.8 min.", "r²SCAN single point with band energies (18 atoms, 128 k-points, bands at 72 k-points): 3 s on one H100 GPU.", "r²SCAN single point with density of states (18 atoms, 75 k-points, 600-point k-mesh for the density of states): 19 s on 4 vCPUs (AMD EPYC 9R45).", "r²SCAN+SOC single point with density of states (18 atoms, 75 k-points, 600-point k-mesh for the density of states): 4 s on one H100 GPU.", "Together these used 18 vCPU-minutes and 7 s of an H100."]}}